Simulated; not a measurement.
{"formula": "C10H5ClO3", "space_group": "P-1", "property": "spin–orbit splittings at the band edges", "method": {"name": "r²SCAN with spin–orbit coupling", "program": "dft", "known_error": "In our tests on 11 semiconductors with no atom heavier than tellurium, r²SCAN's split-off energies were typically 5% under the measured ones (in Carrier and Wei, arXiv:cond-mat/0403409), while its gaps are usually too narrow, and its spin splittings have had only one test against measurement (Sakano et al., arXiv:1205.3005)."}, "notes": ["The bands, and so the gap, were made self-consistent with spin–orbit coupling, with no atom moved.", "The crystal has an inversion, which with time reversal keeps every level twofold, so no band's spins are split.", "Coordinates of k are in the reciprocal axes of the conventional cell.", "The remaining notes are on the crystal's structure and ground state.", "In a crystal of molecules, the gap in r²SCAN+rVV10 was typically 35 to 45% narrower than by G₀W₀ in our tests."], "structure": {"cell": {"a": 6.946, "b": 7.145, "c": 8.823, "alpha": 96.12, "beta": 106.09, "gamma": 103.16}, "sites": [["C", "2i", 0.0183, 0.1283, 0.3066], ["C", "2i", 0.0207, 0.6399, 0.3026], ["C", "2i", 0.0762, 0.2475, 0.4672], ["C", "2i", 0.075, 0.7478, 0.4572], ["C", "2i", 0.1821, 0.4711, 0.7721], ["C", "2i", 0.2028, 0.9699, 0.7618], ["C", "2i", 0.2818, 0.3561, 0.5465], ["C", "2i", 0.2838, 0.0956, 0.921], ["C", "2i", 0.3332, 0.4703, 0.6958], ["C", "2i", 0.336, 0.9498, 0.6775], ["H", "2i", 0.1703, 0.0934, 0.9871], ["H", "2i", 0.2237, 0.5583, 0.8901], ["H", "2i", 0.3966, 0.3468, 0.4863], ["H", "2i", 0.4902, 0.5601, 0.7571], ["H", "2i", 0.5023, 0.016, 0.7236], ["O", "2i", 0.1488, 0.1136, 0.2392], ["O", "2i", 0.2796, 0.8466, 0.5299], ["O", "2i", 0.4623, 0.1975, 0.9784], ["Cl", "2i", 0.2061, 0.6444, 0.2073]], "relaxed_in": "r²SCAN+rVV10", "starting_structure": "a measured one from the Crystallography Open Database"}, "values": {"r²SCAN_gap_without_the_coupling_eV": 2.7, "r²SCAN_gap_with_the_coupling_eV": 2.7, "valence_top_at": "zone-boundary point k = (0.5, 0, −0.5)", "conduction_bottom_at": "Γ", "valence_spin_splitting_meV": 0, "valence_spin_splitting_coefficient_α_eV_Å": 0, "conduction_spin_splitting_meV": 0, "conduction_spin_splitting_coefficient_α_eV_Å": 0}, "ground_state": {"method": "r²SCAN+rVV10", "program": "dft", "energy_above_hull_meV_per_atom": 315, "magnetic_order": "none"}, "notes_on_the_results": {"notes": ["Without the coupling, neither edge is a threefold level that lies clear of the other bands, so no split-off energy is given."]}, "run_times": {"this_property": ["r²SCAN single point, 2 runs (38 atoms): 7 s (30 k-points) and 18 s (120 k-points) on 16 vCPUs (Intel Xeon).", "r²SCAN single point with band energies, 3 runs (38 atoms, 30 k-points): from 14 s (bands at 15 k-points) to 24 s (bands at 105 k-points) on 16 vCPUs (Intel Xeon), summing to 57 s.", "r²SCAN+SOC single point with band energies (38 atoms, 30 k-points, with a search for the band edges over many further k-points): 31 s on 16 vCPUs (Intel Xeon).", "Together these used 30 vCPU-minutes."]}}